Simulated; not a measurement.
{"formula": "Sc3CoNi8", "space_group": "R3m", "property": "magnetocrystalline anisotropy and orbital moments", "method": {"name": "r²SCAN with spin–orbit coupling, in the projected form, by second variation, summed by tetrahedra", "program": "dft", "known_error": "On 20 ferromagnetic metals in our tests, given their measured structures and orders, it had the measured easy direction for 16 and the anisotropy constant within a factor of two for 10, but another order can reverse its sign. r²SCAN has no unique form for spins that can tilt. On 60 random magnets with small cells, in the DFT code but with smearing, older PAW data and coarser k-meshes, the spin–orbit part in its multicollinear form, which we trust less, differed from the projected form's by a median of 21%, and had the other sign for 6. In the projected form, second variation came within 10% of self-consistent runs for 56 of the 58 of those that had both."}, "notes": ["The anisotropy is for 0 K, and includes the dipolar energy. We haven't tested the orbital moments against measurements.", "An element's sites are numbered as they come in the structure.", "The remaining notes are on the crystal's structure and ground state.", "r²SCAN puts the magnetic metals Cr, Fe and Co too low in energy beside many of their compounds, so one that has been made can seem unstable, most of all where that element is among its competing phases.", "r²SCAN can give a metal moments that are too large, or that the real one lacks, and can choose the wrong order."], "caution": "Some of these results are doubtful; see the notes after them.", "structure": {"cell": {"a": 4.77, "c": 23.485}, "sites": [["Sc", "3a", 0, 0, 0], ["Sc", "3a", 0, 0, 0.13], ["Sc", "3a", 0, 0, 0.5162], ["Co", "3a", 0, 0, 0.6345], ["Ni", "3a", 0, 0, 0.3188], ["Ni", "3a", 0, 0, 0.819], ["Ni", "9b", 0.1673, 0.8327, 0.4016], ["Ni", "9b", 0.1682, 0.8318, 0.9028]], "relaxed_in": "r²SCAN", "starting_structure": "a calculated one from the Alexandria database"}, "values": {"anisotropy_constant_MJ_per_m3": -0.076, "anisotropy_energy_meV_per_magnetic_atom": -0.073, "easy_plane_at_right_angles_to": "c", "direction_is_clear_of_the_k_point_error": false, "spin_magnetisation_T": 0.23, "orbital_moments_μB": {"spins along c": {"Sc1": -0.003, "Sc2": -0.002, "Co": 0.082, "Ni1": 0.02, "Ni2": 0.017, "Ni3": 0.015, "Ni4": 0.015}, "spins along a": {"Sc1": -0.001, "Sc2": -0.002, "Co": 0.082, "Ni1": 0.025, "Ni2": 0.013, "Ni3": 0.016, "Ni4": 0.016}}}, "ground_state": {"method": "r²SCAN", "program": "dft", "energy_above_hull_meV_per_atom": 30, "magnetic_order": "ferromagnetic"}, "notes_on_the_results": {"notes": ["Spin–orbit coupling is added to the collinear state by second variation. In r²SCAN the spin moments within atomic spheres are Sc1 −0.13, Sc2 −0.10, Sc3 −0.10, Co 1.86, Ni1 0.33, Ni2 0.23, Ni3 0.24, Ni4 0.26 μB. The magnetic atoms are taken to be those of Co.", "The spins come out lying in the plane at right angles to c. Along c they cost 0.073 meV per magnetic atom more, so K = −0.076 MJ/m³, to within about 0.063 from the k-points and how they are summed. K is too near its error, so which direction is easier isn't settled.", "In meV per magnetic atom, the energy along a less that along c is made of −0.050 from spin–orbit coupling in second variation with smearing, −0.016 from removing the smearing and −0.007 from the dipolar fields between the atoms (without a sample's shape). Half the change in each element's spin–orbit energy is Sc −0.001, Co +0.025, Ni −0.071. That splits what two elements cause together equally between them, and would add up to the first part if second order were exact.", "Orbital moments are means over a site's atoms, projected on orthogonalised (Löwdin) atomic orbitals, in second variation, and positive where parallel to the atom's spin.", "The anisotropy field 2|K|/M would be 0.83 T, but no field, magnetic hardness or energy product is given as a value, since K's sign isn't settled.", "The dipolar part is summed over the spin density of the run without spin–orbit coupling. It leaves out each atom's field on itself, taking an atom to be all the points that lie nearest to it.", "In its projected form, r²SCAN sees the spin density only along the direction that is being tested, so a tilt of the spins away from that direction has no exchange field.", "The finest k-mesh has 2,048 points. The directions' energies are summed on it by tetrahedra, which have no smearing but converge more slowly with the k-mesh. The density, the spin and orbital moments and the elements' shares have a Gaussian smearing of 0.1 eV. The PAW data and the cutoff, of 561 eV, are the defaults of the DFT code."]}, "run_times": {"this_property": ["r²SCAN single point (12 atoms, 256 k-points, spin-polarised): 35 s on 4 vCPUs (Intel Xeon).", "NumPy and SciPy, dipolar sum over the spin density: 4 s on 4 vCPUs (Intel Xeon).", "r²SCAN single point with force-theorem magnetic anisotropy, continued from the converged state (12 atoms, 256 k-points, 2,048-point k-mesh for the non-self-consistent bands, spin-polarised): 5.3 min on 4 vCPUs (Intel Xeon).", "Together these used 24 vCPU-minutes."]}}